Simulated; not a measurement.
{"formula": "YZnAl2", "space_group": "Cmcm", "property": "orbital make-up of the electronic states", "method": {"name": "r²SCAN, with Löwdin's projections of the states", "program": "our DFT code", "known_error": "In our tests on 61 crystals, our DFT code and VASP agreed within 0.05 eV on a centre and 1 point on a share nine times in ten, but another choice of orbitals often changes a share by 10 to 60% of itself, and typically moves a centre by 0.1 eV, or by 0.3 for an early metal's d and 0.7 for a metal's p."}, "notes": ["Our DFT code projects the states on free atoms' orbitals, made orthogonal by Löwdin's method, and our own script averages over energy, so counts and shares are approximate.", "A shell's centre is the mean energy of the middle 80% of its filled states, over all its element's atoms, and its marks are the means around their 10% and 90% points. Its count includes its share of the bonds, so a formally empty shell has one too.", "In our tests against measurement (in arXiv:1505.05245 and arXiv:2007.11150), r²SCAN put the d states of Zn and Cd 1.6 to 3.2 eV too high.", "Energies are from the Fermi level, and states are counted down to −17 eV. A shell may have gaps between its marks, so its centre is a mean and needn't be a level. Weight in a distant band can pull a mark far out, and the centre too.", "Densities of states are of both spins, and are converged to about 5%, except beside narrow peaks and in dips. Those at the Fermi level are averaged over about 0.1 eV, so beside a steep edge they take in its tail.", "The rest of the states lies in shells that aren't named, such as most elements' outer s, or in no orbital, as between the atoms. Most metals' empty p shells aren't projected on, so their neighbours' counts and shares take in part of that weight.", "The d shell of Y is wide enough to take in part of the neighbours' states, so its weight in the filled states and at the Fermi level can be too high."], "structure": {"cell": {"a": 4.268, "b": 16.124, "c": 8.984}, "sites": [["Y", "4a", 0, 0, 0], ["Y", "4c", 0, 0.1928, 0.25], ["Zn", "8f", 0, 0.3556, 0.5259], ["Al", "4c", 0, 0.3926, 0.25], ["Al", "4c", 0, 0.5511, 0.25], ["Al", "8f", 0, 0.1937, 0.6]], "relaxed_in": "r²SCAN", "starting_structure": "a calculated one from the Alexandria database"}, "values": {"filled_shells": {"Y 4d": {"electrons_per_atom": 2.4, "centre_eV": -2.3, "lower_mark_eV": -6.3, "upper_mark_eV": -0.4}, "Zn 3d": {"electrons_per_atom": 9.9, "centre_eV": -8.01, "lower_mark_eV": -8.2, "upper_mark_eV": -7.8}, "Al 3p": {"electrons_per_atom": 2.5, "centre_eV": -3.19, "lower_mark_eV": -7.3, "upper_mark_eV": -1.0}}, "states_at_the_fermi_level_per_eV_per_atom": 0.33, "mean_states_per_eV_per_atom_in_ranges_from_the_fermi_level": {"−1.5 to 0 eV": 0.38, "−0.3 to 0 eV": 0.25, "0 to 0.3 eV": 0.34, "0 to 1.5 eV": 0.42}, "shares_at_the_fermi_level_percent": {"Y 4d": 54, "Al 3p": 29, "Zn 3d": 1, "the rest": 17}, "states_at_the_fermi_level_per_eV_per_atom_of_its_element": {"Y 4d": 0.7, "Zn 3d": 0.012, "Al 3p": 0.19}}, "ground_state": {"method": "r²SCAN", "program": "our DFT code", "energy_above_hull_meV_per_atom": 43, "magnetic_order": "none"}, "notes_on_the_results": {"notes": ["Within 1.5 eV of the Fermi level the density of states, per eV and atom and averaged over about 0.1 eV, is highest (0.63) at +1.05 eV. Within 1.5 eV of the Fermi level it is lowest (0.22) at −0.25 eV."]}, "run_times": {"this_property": ["Our DFT code, r²SCAN single point with density of states (16 atoms, 324 k-points, 2,048-point k-mesh for the density of states): 52 s on 16 vCPUs (AMD EPYC)."]}}